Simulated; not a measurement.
{"formula": "BiCrS2", "space_group": "R-3m", "property": "magnetocrystalline anisotropy and orbital moments", "method": {"name": "r²SCAN with spin–orbit coupling, in the projected form, by second variation, summed by tetrahedra", "program": "dft", "known_error": "On 20 ferromagnetic metals in our tests, given their measured structures and orders, it had the measured easy direction for 16 and the anisotropy constant within a factor of two for 10, but another order can reverse its sign. r²SCAN has no unique form for spins that can tilt. On 60 random magnets with small cells, in the DFT code but with smearing, older PAW data and coarser k-meshes, the spin–orbit part in its multicollinear form, which we trust less, differed from the projected form's by a median of 21%, and had the other sign for 6. In the projected form, second variation came within 10% of self-consistent runs for 56 of the 58 of those that had both."}, "notes": ["With so heavy an element, second variation can be a third off a self-consistent result.", "The anisotropy is for 0 K, and includes the dipolar energy. We haven't tested the orbital moments against measurements.", "The remaining notes are on the crystal's structure and ground state.", "Without a U, r²SCAN can turn an insulating sulfide or selenide with moments into a metal, as r²SCAN did GaV₄S₈ in our tests, though most such metals had no gap in HSE06 either.", "r²SCAN can give a metal moments that are too large, or that the real one lacks, and can choose the wrong order."], "structure": {"cell": {"a": 3.52, "c": 24.515}, "sites": [["Bi", "3a", 0, 0, 0], ["Cr", "3b", 0, 0, 0.5], ["S", "6c", 0, 0, 0.1144]], "relaxed_in": "r²SCAN", "starting_structure": "a calculated one from the Alexandria database"}, "values": {"anisotropy_constant_MJ_per_m3": -0.21, "anisotropy_energy_meV_per_magnetic_atom": -0.12, "easy_plane_at_right_angles_to": "c", "direction_is_clear_of_the_k_point_error": true, "orbital_moments_μB": {"spins along c": {"Cr": -0.019}, "spins along a": {"Cr": -0.02}}}, "ground_state": {"method": "r²SCAN", "program": "dft", "energy_above_hull_meV_per_atom": 0, "magnetic_order": "antiferromagnetic"}, "notes_on_the_results": {"notes": ["In the calculated order, spins are parallel out to 7.04 Å, and opposed in all of the Cr–Cr pairs at 8.42 Å and in all at 9.13 Å. The real crystal's pattern can be another.", "Spin–orbit coupling is added to the collinear state by second variation. In r²SCAN the spin moments within atomic spheres are Cr ±2.73, S ±0.06 μB.", "The spins lie in the plane at right angles to c. Along c they cost 0.116 meV per magnetic atom more, so K = −0.211 MJ/m³, to within about 0.056 from the k-points and how they are summed.", "In meV per magnetic atom, the energy along a less that along c is made of −0.036 from spin–orbit coupling in second variation with smearing, +0.008 from removing the smearing and −0.088 from the dipolar fields between the atoms (without a sample's shape). Half the change in each element's spin–orbit energy is Bi +0.049, Cr −0.032, S −0.003. That splits what two elements cause together equally between them, and would add up to the first part if second order were exact. Here the shares add up to +0.014, which is far from it, so they are at best a rough guide to which element causes the anisotropy.", "Orbital moments are means over a site's atoms, projected on orthogonalised (Löwdin) atomic orbitals, in second variation, and positive where parallel to the atom's spin.", "The dipolar part is summed over the spin density of the run without spin–orbit coupling. It leaves out each atom's field on itself, taking an atom to be all the points that lie nearest to it. With touching spheres as the atoms, it would be −0.086 meV per magnetic atom, in place of −0.088.", "In its projected form, r²SCAN sees the spin density only along the direction that is being tested, so a tilt of the spins away from that direction has no exchange field.", "By the DFT code's own check, second variation's spin–orbit part may be off even in sign, through terms of higher order in the coupling or too coarse a k-mesh.", "The finest k-mesh has 2,048 points. The directions' energies are summed on it by tetrahedra, which have no smearing but converge more slowly with the k-mesh. The density, the spin and orbital moments and the elements' shares have a Gaussian smearing of 0.1 eV. The PAW data and the cutoff, of 528 eV, are the defaults of the DFT code."]}, "run_times": {"this_property": ["r²SCAN single point (8 atoms, 256 k-points, spin-polarised): 15 s on 4 vCPUs (Intel Xeon).", "NumPy and SciPy, dipolar sum over the spin density: 4 s on 4 vCPUs (Intel Xeon).", "r²SCAN single point with force-theorem magnetic anisotropy, continued from the converged state, 2 runs (8 atoms, 256 k-points, spin-polarised): 41 s and 2.3 min (2,048-point k-mesh for the non-self-consistent bands) on 4 vCPUs (Intel Xeon).", "Together these used 13 vCPU-minutes."]}}